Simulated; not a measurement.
{"film": "Ru", "face": "Ru(0001)", "precursor": "Ru(chd)(CO)3", "co_reactants": ["(CH3)3CNH2"], "abbreviations": {"chd": "1,3-cyclohexadiene, C6H8", "C6H6": "benzene, C6H6"}, "about": "A calculated cycle of thermal atomic layer deposition (ALD), in growth on one face of the film itself, so it says nothing of nucleation on another material. Its values are calculated, and use a measurement only where they say so. The precursor and the process may never have been tried, and volatility wasn't calculated. * marks an adsorbed species, (g) a gas and (s) a solid. Formulas show which atoms are joined, and no multiple bonds.", "caveat": "In rev-vdW-DF2's tests of this slab with Cl, CO and an adatom, a finer k-mesh than the energies' moved an energy of adsorption by up to 0.01 eV (0.5%), a wider cell (where the site was the same) by 0.01 eV (0.6%), and more held layers by 0.07 eV (3.3%), where the percentages are of those energies' mean size.", "series": ["Thermal ALD on Ru(0001) with (CH3)3CNH2, in which the metal's precursor changes", "Thermal ALD on Ru(0001) from Ru(chd)(CO)3, in which the co-reactant changes", "Thermal ALD from Ru(chd)(CO)3 and (CH3)3CNH2, in which the film or its face changes"], "conditions": "Ru(chd)(CO)3 at 10 Pa for 2 s, then (CH3)3CNH2 at 100 Pa for 10 s, each followed by 5 s in vacuum.", "method": {"slab": "The slab was cut from the crystal at rev-vdW-DF2's lattice (a = 2.711, c = 4.276 Å), and is 6.4 Å thick, with its lowest 50% of atoms held.", "dft": "Plane-wave PAW DFT in our DFT code. Each adsorbed fragment and each step was calculated alone on a slab about 11 to 14 Å wide. Learned potentials proposed poses and paths, and rev-vdW-DF2 gave the structures and the adsorbates' harmonic vibrations. r²SCAN+rVV10, optB88-vdW and RPBE are single points on those. optB88-vdW is close kin to rev-vdW-DF2, so their agreement shows little. RPBE has no dispersion, and can leave a molecule unbound on those structures, which acts as a false barrier to its landing, so its kinetics means little for bulky precursors.", "network": "The steps were listed by rule: the loss of each ligand, the scissions of small fragments, chosen transfers of H and of ligands, and the ways to volatile products. A step outside that list may be faster. A metal complex or silane that any of our cycles doses is taken only in the pose in which it lands, even where a step makes it on the face. Some have a form that is lower by 0.2 to about 2 eV, so such a step can be far too slow. A larger ligand breaks down only by the one or two routes that a rough search with the learned potential PET-MAD found easiest, and takes H in one order. That choice matters: for one Ru precursor, adding other cycles' carbon fragments cut the growth 7 to 600 times, and the precursor's own deposition thousands of times.", "rates": "Harmonic transition-state theory, on the adsorbates' own modes less a saddle's lowest, with those under 50 cm⁻¹ raised to that, and ideal gases with their full entropy. There's no tunnelling, and equivalent paths count once. Diffusion and a molecule's landing in its adsorbed state are assumed to have no barrier. An atom joins or leaves a solid, with no barrier, as a bare adatom. On a flat face a lone one usually lies well above the solid, so the last ligand may leave more easily at a real step or island. A metal atom can also do so with one of the face's O, as at a kink, and in a further run with one halogen. Either can give etching, which may or may not be real. Where DFT's layers of a compound film's own elements, or of Al or Zn, gather into islands, atoms also pass straight between those and the solids, which can speed etching as well as growth, though a step's values are a lone adatom's. Other atoms first have to leave theirs.", "simulation": "Our own mean-field rate equations, with 15 sites a nm² and nothing fitted to measurements, ran from the clean face for up to 100 cycles. Residues can go on building up for thousands, so even a growth that isn't marked as still changing may later fall, or stop. By-products never return, one with a metal, Si or B but no C or H leaves no faster than its vapour pressure in that functional allows (where it isn't also a reactant, and the calculated solids and 100 Pa of O2 can make it up; RPBE's is often many powers of ten above the others', and can give false etching), and the face keeps its structure. In a cycle, residues stay on top and block the face, and a solid that their chemical potentials favour is only noted. The precursor was also run by itself, on the steps that all its cycles on this face share, and once more with its metal's carbides, nitrides, oxides and phosphides free to grow and one atomic layer of the film within reach. Any carbon of its own can also become graphite, with no barrier, in a third such run, and in no other. In those three its own O, and its N except on a nitride, are crowded as its other fragments are. No other solid has a surface of its own, so the model can miss the growth of an oxide that ends a real window. The cycles ended sooner only where they repeated exactly, or were very slow to integrate. Any others are marked as still changing if their deposit varied by over 5% plus 0.005 atoms a nm² in the last 30, unless they swing. A swing's mean can depend on the time steps. Bare foreign adatoms that are under 1e-20 a site name no solid, unless the face also holds islands of them, or bare carbon chains.", "crowding": "A fragment's binding weakens as in DFT's layers of it, or of one with the same two or more atoms other than H, and steeply beyond the densest, which a small cell can make too sharp for a large ligand. Any other, and NH3, is raised by the layer's spreading pressure times its van der Waals footprint, and if it's volatile by at most its binding. Any attraction in DFT's layers is left out, unless single atoms gather into islands. A gas with a calculated vapour pressure counts as volatile above 1e-4 Pa, a sharp switch that can itself start or stop the growth. Only this cycle's own layers lend their curves, so another cycle on this face may crowd the same fragment differently. A molecule that may lie on top of the layer takes almost no room, so one that evaporates slowly can pile up past a layer. A metal complex's saddle is raised as its reactants are, and any other by the mean of its two sides. There are no hydrogen bonds between unlike species, so NH3 and H2O are hindered too much. In 5678 of our rev-vdW-DF2 calculations of a fragment or a saddle in a layer of another, made after this rule was chosen, the mean rise was 0.52 eV, and 0.80 eV by this rule, whose mean error was 0.50 eV (77% of the rises' mean size). 40% of those layers were of O, CO, Cl or F, and 75% on pure metals. A full layer can jam, since a step's products need their whole size in it, which can give a false lack of growth. Growth can be very sensitive to those sizes: making one residue 7% smaller cut one cycle's a hundredfold, and giving fragments that differ only in H their own sizes, in place of one, moved some onsets by over 200 K, in several functionals alike. The model also assumes that H crowds only H, that bare metal atoms crowd only each other, that a co-reactant's own O, N, halogen, Si, B, Al or Zn species crowd only each other (but for O beside a halide or oxide precursor), and that all the rest crowd each other. In DFT's layers those groups do crowd each other. The assumption stands in for a real layer's defects and for reactions on top of it, so the groups' amounts can add up to more than a real face holds. One further run has a single group. Where a layer was calculated in two cells, and its lone fragment binds more strongly in the wider one than in the narrower, that gain is left out, as is any smaller repulsion."}, "checks_against_measurements": ["This model missed our pass mark against published processes (70% of each outcome right, and temperatures within 50 K, better than guessing their median and 75% in order). So did an earlier version, whose cases guided its changes. It ran at its own doses, on flat faces, and is fitted to no case, but wasn't built blind to any. Growth counted, self-limited or not, at any temperature that the paper tried, unless one foreign solid stayed favoured. The figures are rev-vdW-DF2's. Its new cases are too few for a pass. Of 6 processes that grew the metal, it grew it in 3, but all of those are just old cases with one more dose. In 6 that grew an oxide or a nitride, it grew no metal, but nothing else either. For 7 precursors, its temperatures of decomposition were a mean 219 K from the published ones (42% of the absolute temperature; +162 K with its sign), or 120 K (23%; +40 K) if their carbon can become graphite, against 85 K for guessing their median. Many of the published ones are only upper bounds, and one is disputed. On the old cases, which are no test of the changes, it grew the metal in 19 of the 24 that did (RPBE in 4, and rev-vdW-DF2 in 2 if every adsorbate crowds every other), and wrongly in 3 of the 11 that didn't. It was off by 78 K (16%; +58 K) in 18 lowest reported temperatures of growth, against 47 K for guessing, and by 267 K (50%; +255 K) in 8 of decomposition, or 126 K (24%; +37 K) with graphite, against 86 K. Temperatures outside 50 to 650 °C count as those ends, and without graphite 9 of the 15 precursors didn't decompose below 650 °C. Most of the processes that grew the metal burn the ligands of Ru, Rh or Ir, and none confirms the model's growth from a chloride, or of a silicide or an aluminide.", "Against the tabulated enthalpies of 26 whole reactions of 12 precursors (halides, carbonyls and RuO₄), for each molecule of precursor, the mean absolute error was 1.57 eV (47% of the mean size) in rev-vdW-DF2, 1.59 (47%) in r²SCAN+rVV10, 1.94 (57%) in optB88-vdW and 1.76 (52%) in RPBE. Every one was too far uphill in every method, so the methods' spread doesn't show this error. VASP repeated three of them in all but RPBE, and was a further 0.05 to 0.36 eV uphill (2% to 13% of the error). In rev-vdW-DF2, 93 differences between them of over 0.3 eV (5.1 on average) were 15% off, and 95% had the right sign. So rev-vdW-DF2 missed our pass mark (0.5 eV and 15%). For 3 that burn two precursors' ligands, the mean absolute error was 5.53 eV (8.9% of the mean size) in rev-vdW-DF2, 4.46 (7.1%) in r²SCAN+rVV10, 5.67 (9.1%) in optB88-vdW and 4.88 (7.8%) in RPBE. So rev-vdW-DF2 missed our pass mark (the same).", "Against 15 barriers of small molecules on Ru, Rh, Ir and NiAl, derived from measurements (three are those of functionals that match molecular beams, one of them RPBE), the mean absolute error was 0.41 eV (46% of the mean size) in rev-vdW-DF2, 0.50 (55%) in r²SCAN+rVV10, 0.35 (39%) in optB88-vdW and 0.16 (18%) in RPBE. On average rev-vdW-DF2 put the 7 from the gas 0.56 eV (77%) too low, the 5 splittings on the surface 0.29 eV (31%) too low and the 3 recombinations 0.28 eV (22%) too high. In rev-vdW-DF2, 29 differences between them of over 0.2 eV (0.87 on average) were 58% off, and 86% had the right sign. So rev-vdW-DF2 missed our pass mark (0.2 eV and 25%, with differences under 50% off and 85% right in sign). RPBE met it. Trends between faces are barely tested. No measured case had a halogen, a precursor or a large ligand, or was on Mo or a silicide.", "Against 9 binding energies of H, O and small molecules on Ru, Rh and Ir, derived from measurements, the mean absolute error was 0.33 eV (29% of the mean size) in rev-vdW-DF2, 0.49 (43%) in r²SCAN+rVV10, 0.33 (29%) in optB88-vdW and 0.29 (25%) in RPBE. In rev-vdW-DF2, all of them were too strong. RPBE's error is mostly that of NH₃ and two alkanes, which it binds too weakly or not at all. In rev-vdW-DF2, 7 differences between them of over 0.2 eV (0.61 on average) were 25% off, and 100% had the right sign. So rev-vdW-DF2 missed our pass mark (0.2 eV and 25%, with differences under 50% off and 85% right in sign). Trends between faces are barely tested. No measured case had a halogen, a precursor or a large ligand, or was on Mo or a compound."], "this_network": {"fragments": 106, "steps": {"with a saddle": 155, "with no saddle on their lowest proposed path": 2, "with an estimated top": 3}, "layers": 17}, "how_steps_are_given": "Each functional's list is the reaction energy and the barrier (electronic, in eV), and log10 of the rate constant per second at 200, 300 and 400 °C. All are for the bare face, and count from reactants that lie apart, so crowding changes them. A rate is the constant times each reactant's coverage, and a landing's is for one site at its dose's pressure. The bonds and the prefactor are rev-vdW-DF2's, and the prefactor goes with the electronic barrier at 300 °C. The lists of fastest steps rank only scissions, chosen transfers and desorption, and not additions or most other reverse steps, which may be faster.", "cycle": {"simulation": "rev-vdW-DF2's at 100 °C", "outcome": "unlimited growth, with solid C favoured", "its last cycle's balance for each Ru atom, to two figures, without traces but with side reactions, which an endless supply of gas can make huge": "Ru(chd)(CO)3(g) → Ru(s) + C6H6(g) + 3 CO(g) + 1.1 H2(g)", "doubt": "For its gases to leave at 100 °C, the model's crowding has to weaken their binding: C6H6's by at least 1.2 eV. On a real face they may stay, or react in another way.", "route": "One closed route along that cycle's net flows, for one unit of Ru. Others run beside it, so its net reaction needn't be the balance. On balance this route takes up no (CH3)3CNH2.", "net": {"reaction": "Ru(chd)(CO)3(g) → Ru(s) + C6H6(g) + 3 CO(g) + H2(g)", "electronic energy, and free energy at 200, 300 and 400 °C with each gas at 1 bar, in eV": {"rev-vdW-DF2": [2.6, -0.44, -0.99, -1.54], "r²SCAN+rVV10": [2.89, -0.15, -0.7, -1.25], "optB88-vdW": [2.48, -0.57, -1.12, -1.66], "RPBE": [2.16, -0.88, -1.43, -1.98]}, "agreement": "The functionals agree on the sign at 300 °C, where they differ by up to 0.73 eV, or 69% of its mean size.", "by_other_methods": {"about": "Enthalpy at 298 K, partly from measurement. The gases and the solid's free atoms are in each method, in Gaussians, with rev-vdW-DF2's vibrations. The atoms condense by their elements' measured enthalpies of sublimation (CRC Handbook, 2000), and a compound forms from its elements in rev-vdW-DF2. It has no spin–orbit coupling, whose lowering of a heavy atom would put deposition further downhill. No rate or simulation uses it. Against the tabulated enthalpies of 12 reductions of gaseous halides and oxides by H₂, the mean absolute error was 0.46 eV (20% of the mean size) in ωB97M-V, 0.55 (23%) in ωB97M(2) and 0.35 (15%) in CCSD(T). So ωB97M-V missed our pass mark (0.5 eV and 15%). On the 26 reactions by which the slabs' methods were checked, the mean absolute error was 0.72 eV (21% of the mean size) in ωB97M-V, 0.85 (25%) in ωB97M(2) and 0.32 (9.4%) in CCSD(T). On the 3 that burn ligands, the mean absolute error was 1.68 eV (2.7% of the mean size) in ωB97M-V, 1.68 (2.7%) in ωB97M(2) and 0.32 (2.1%) in CCSD(T) (on the 1 that gave a value). No scored case had Rh or Ir.", "enthalpy_at_25_°C_eV": {"CCSD(T)": 1.58, "ωB97M-V": 1.03, "ωB97M(2)": 2.01}}}, "doses": [{"dose": "Ru(chd)(CO)3", "sum": "Ru(chd)(CO)3(g) → Ru(s) + C6H6(g) + 3 CO(g) + H2(g)", "steps": [{"step": "Ru(chd)(CO)3(g) → Ru(chd)(CO)3*", "rev-vdW-DF2": [-3.74, 0.0, 3.7, 3.7, 3.6], "r²SCAN+rVV10": [-4.39, 0.0, 3.7, 3.7, 3.6], "optB88-vdW": [-3.45, 0.0, 3.7, 3.7, 3.6], "RPBE": [-1.2, 0.0, 3.7, 3.7, 3.6]}, {"step": "Ru(chd)(CO)3* → Ru(cyclo[CH2CHCHCHCHCH])(CO)3* + H*", "rev-vdW-DF2": [-0.33, 0.54, 10.2, 10.9, 11.4], "r²SCAN+rVV10": [-0.39, 0.52, 10.5, 11.1, 11.6], "optB88-vdW": [-0.27, 0.59, 9.7, 10.5, 11.0], "RPBE": [0.07, 0.92, 6.2, 7.6, 8.6], "bonds_at_the_saddle": "C–H 1.42 Å", "log10_prefactor": 15.7}, {"step": "Ru(cyclo[CH2CHCHCHCHCH])(CO)3* → Ru(CO)3* + cyclo[CH2CHCHCHCHCH]*", "rev-vdW-DF2": [-1.02, 0.12, 12.1, 12.3, 12.5], "r²SCAN+rVV10": [-1.06, 0.16, 11.7, 12.0, 12.2], "optB88-vdW": [-1.04, 0.0, 13.0, 13.1, 13.1], "RPBE": [-1.02, 0.01, 13.0, 13.1, 13.1], "bonds_at_the_saddle": "Ru–C 2.49 Å", "log10_prefactor": 13.4}, {"step": "cyclo[CH2CHCHCHCHCH]* → C6H6* + H*", "rev-vdW-DF2": [-0.62, 0.47, 9.4, 10.1, 10.6], "r²SCAN+rVV10": [-0.7, 0.51, 9.0, 9.8, 10.3], "optB88-vdW": [-0.53, 0.53, 8.7, 9.5, 10.1], "RPBE": [-0.48, 0.55, 8.5, 9.4, 10.0], "bonds_at_the_saddle": "C–H 1.60 Å", "log10_prefactor": 14.2}, {"step": "C6H6* → C6H6(g)", "rev-vdW-DF2": [2.45, 2.45, -9.6, -5.1, -1.9], "r²SCAN+rVV10": [2.83, 2.83, -13.7, -8.5, -4.8], "optB88-vdW": [2.2, 2.2, -7.0, -2.9, -0.1], "RPBE": [0.64, 0.64, 9.6, 10.8, 11.6], "log10_prefactor": 16.4}, {"step": "Ru(CO)3* → Ru(CO)2* + CO*", "note": "Its top isn't a converged saddle, but is held where a learned potential's was.", "rev-vdW-DF2": [-0.11, 0.21, 11.0, 11.3, 11.6], "r²SCAN+rVV10": [-0.18, 0.24, 10.7, 11.1, 11.4], "optB88-vdW": [-0.08, 0.23, 10.8, 11.2, 11.5], "RPBE": [-0.05, 0.26, 10.4, 10.9, 11.2], "log10_prefactor": 13.2}, {"step": "Ru(CO)2* → Ru(CO)* + CO*", "rev-vdW-DF2": [0.18, 0.41, 9.1, 9.9, 10.5], "r²SCAN+rVV10": [0.25, 0.51, 8.0, 9.0, 9.7], "optB88-vdW": [0.07, 0.33, 10.0, 10.6, 11.1], "RPBE": [-0.23, 0.13, 12.1, 12.4, 12.6], "bonds_at_the_saddle": "Ru–O 3.27 Å", "log10_prefactor": 13.5}, {"step": "Ru(CO)* → Ru* + CO*", "rev-vdW-DF2": [-0.19, 0.27, 10.0, 10.5, 10.9], "r²SCAN+rVV10": [-0.21, 0.27, 9.9, 10.5, 10.8], "optB88-vdW": [-0.22, 0.26, 10.1, 10.5, 10.9], "RPBE": [-0.22, 0.31, 9.6, 10.2, 10.6], "bonds_at_the_saddle": "Ru–C 2.84 Å", "log10_prefactor": 12.9}, {"step": "CO* → CO(g)", "times": "3", "rev-vdW-DF2": [2.03, 2.03, -5.3, -1.7, 0.8], "r²SCAN+rVV10": [2.22, 2.22, -7.3, -3.4, -0.6], "optB88-vdW": [1.99, 1.99, -4.8, -1.3, 1.1], "RPBE": [1.65, 1.65, -1.2, 1.7, 3.7], "log10_prefactor": 16.2}, {"step": "2 H* → H2*, with no saddle by assumption", "note": "Many starts of H2* fell apart as they relaxed on the learned potential PET-MAD, so the simulation lets it split and rejoin with no saddle, beside any path that has one. DFT didn't test that.", "reaction_energy_eV": {"rev-vdW-DF2": 0.71, "r²SCAN+rVV10": 0.77, "optB88-vdW": 0.67, "RPBE": 0.66}}, {"step": "H2* → H2(g)", "rev-vdW-DF2": [0.52, 0.52, 9.1, 9.9, 10.5], "r²SCAN+rVV10": [0.69, 0.69, 7.3, 8.5, 9.3], "optB88-vdW": [0.44, 0.44, 9.9, 10.6, 11.1], "RPBE": [0.28, 0.28, 11.6, 12.0, 12.3], "log10_prefactor": 14.5}, {"step": "Ru* → Ru(s)", "reaction_energy_eV": {"rev-vdW-DF2": -1.34, "r²SCAN+rVV10": -1.37, "optB88-vdW": -1.26, "RPBE": -1.24}}]}]}, "competing_reactions": {"fastest_steps_of_each_reactant_and_ligand": {"Ru(chd)(CO)3*": [{"step": "Ru(chd)(CO)3* → Ru(chd)(CO)2* + CO*", "rev-vdW-DF2": [-0.52, 0.2, 11.0, 11.4, 11.7], "r²SCAN+rVV10": [-0.49, 0.23, 10.7, 11.2, 11.5], "optB88-vdW": [-0.64, 0.11, 12.0, 12.2, 12.4], "RPBE": [-0.77, 0.14, 11.6, 11.9, 12.1], "bonds_at_the_saddle": "Ru–C 2.72 Å", "log10_prefactor": 13.2}, {"step": "Ru(chd)(CO)3* → Ru(cyclo[CH2CHCHCHCHCH])(CO)3* + H*", "values": "as above"}, {"step": "Ru(chd)(CO)3* → Ru(CO)3* + chd*", "note": "Its top isn't a converged saddle, but is held where a learned potential's was.", "rev-vdW-DF2": [-0.57, 1.55, -2.1, 0.7, 2.6], "r²SCAN+rVV10": [-0.62, 1.54, -2.0, 0.8, 2.7], "optB88-vdW": [-0.6, 1.49, -1.4, 1.2, 3.1], "RPBE": [-0.31, 1.98, -6.7, -3.1, -0.6], "log10_prefactor": 14.3}, {"step": "Ru(chd)(CO)3* → Ru(chd)(CO)3(g)", "rev-vdW-DF2": [3.74, 3.74, -19.1, -12.2, -7.3], "r²SCAN+rVV10": [4.39, 4.39, -26.0, -17.9, -12.2], "optB88-vdW": [3.45, 3.45, -16.0, -9.6, -5.2], "RPBE": [1.2, 1.2, 8.0, 10.2, 11.7], "log10_prefactor": 20.7}], "(CH3)3CNH2*": [{"step": "(CH3)3CNH2* → CH3C(CH2)(CH3)NH2* + H*", "rev-vdW-DF2": [-0.31, 0.57, 7.8, 8.6, 9.2], "r²SCAN+rVV10": [-0.42, 0.56, 7.9, 8.7, 9.3], "optB88-vdW": [-0.15, 0.69, 6.5, 7.5, 8.3], "RPBE": [0.06, 0.85, 4.8, 6.2, 7.1], "bonds_at_the_saddle": "C–H 1.55 Å", "log10_prefactor": 13.6}, {"step": "(CH3)3CNH2* → (CH3)3CNH2(g)", "rev-vdW-DF2": [1.44, 1.44, 2.4, 4.9, 6.7], "r²SCAN+rVV10": [1.65, 1.65, 0.2, 3.1, 5.1], "optB88-vdW": [1.48, 1.48, 1.9, 4.5, 6.3], "RPBE": [0.3, 0.3, 13.0, 13.1, 13.1], "log10_prefactor": 17.6}], "chd*": [{"step": "chd* → cyclo[CH2CHCHCHCHCH]* + H*", "rev-vdW-DF2": [-0.78, 0.02, 13.0, 13.1, 13.1], "r²SCAN+rVV10": [-0.83, 0.02, 13.0, 13.1, 13.1], "optB88-vdW": [-0.72, 0.09, 13.0, 13.1, 13.1], "RPBE": [-0.64, 0.1, 12.9, 12.9, 13.0], "bonds_at_the_saddle": "C–H 1.39 Å", "log10_prefactor": 13.2}, {"step": "chd* → chd(g)", "rev-vdW-DF2": [2.48, 2.48, -8.4, -3.8, -0.6], "r²SCAN+rVV10": [2.89, 2.89, -12.8, -7.4, -3.7], "optB88-vdW": [2.29, 2.29, -6.4, -2.1, 0.8], "RPBE": [0.72, 0.72, 10.3, 11.7, 12.6], "log10_prefactor": 18.0}], "CO*": [{"step": "CO* → CO(g)", "values": "as above"}, {"step": "CO* → C* + O*", "rev-vdW-DF2": [-0.25, 2.03, -8.7, -5.1, -2.5], "r²SCAN+rVV10": [-0.44, 2.07, -9.1, -5.4, -2.8], "optB88-vdW": [-0.18, 2.13, -9.8, -5.9, -3.2], "RPBE": [0.21, 2.42, -12.9, -8.5, -5.4], "bonds_at_the_saddle": "C–O 1.77 Å", "log10_prefactor": 12.8}]}, "the_precursor_alone": {"about": "One dose and purge of the precursor on the clean face at 400 °C, in rev-vdW-DF2's simulation.", "gases_given_off_less_taken_up_per_nm2": {"CO(g)": 370000, "H2(g)": 120000, "Ru(chd)(CO)3(g)": -120000, "C6H6(g)": 120000, "chd(g)": 2.4}, "left_on_each_nm2": {"CCHC*": 0.75, "C2*": 0.13}, "one_of_its_routes": "Ru(chd)(CO)3(g) → Ru(s) + C6H6(g) + 3 CO(g) + H2(g)", "steps": [{"step": "Ru(chd)(CO)3(g) → Ru(chd)(CO)3*", "values": "as above"}, {"step": "Ru(chd)(CO)3* → Ru(cyclo[CH2CHCHCHCHCH])(CO)3* + H*", "values": "as above"}, {"step": "Ru(cyclo[CH2CHCHCHCHCH])(CO)3* → Ru(CO)3* + cyclo[CH2CHCHCHCHCH]*", "values": "as above"}, {"step": "cyclo[CH2CHCHCHCHCH]* → C6H6* + H*", "values": "as above"}, {"step": "C6H6* → C6H6(g)", "values": "as above"}, {"step": "Ru(CO)3* → Ru(CO)2* + CO*", "values": "as above"}, {"step": "Ru(CO)2* → Ru(CO)* + CO*", "values": "as above"}, {"step": "Ru(CO)* → Ru* + CO*", "values": "as above"}, {"step": "CO* → CO(g)", "times": "3", "values": "as above"}, {"step": "2 H* → H2*", "rev-vdW-DF2": [0.71, 0.75, 5.9, 7.5, 8.5], "r²SCAN+rVV10": [0.77, 0.79, 5.4, 7.0, 8.2], "optB88-vdW": [0.67, 0.72, 6.4, 7.9, 8.9], "RPBE": [0.66, 0.7, 6.5, 7.9, 9.0], "bonds_at_the_saddle": "H–H 1.18 Å", "log10_prefactor": 14.1}, {"step": "H2* → H2(g)", "values": "as above"}, {"step": "Ru* → Ru(s)", "values": "as above"}]}, "by_thermodynamics": {"about": "Each reactant's most favourable overall reaction by itself or with the film, whatever its rate, among the calculated solids and this network's gases, by rev-vdW-DF2's free energy at 300 °C.", "Ru(chd)(CO)3": {"reaction": "Ru(chd)(CO)3(g) → Ru(s) + 11/2 C(s) + 3/2 CO2(g) + 2 CH4(g)", "electronic energy, and free energy at 200, 300 and 400 °C with each gas at 1 bar, in eV": {"rev-vdW-DF2": [-3.62, -4.99, -5.26, -5.51], "r²SCAN+rVV10": [-3.72, -5.1, -5.36, -5.61], "optB88-vdW": [-3.59, -4.96, -5.23, -5.48], "RPBE": [-2.92, -4.29, -4.55, -4.81]}, "agreement": "The functionals agree on the sign at 300 °C, where they differ by up to 0.81 eV, or 16% of its mean size."}, "(CH3)3CNH2": {"reaction": "(CH3)3CNH2(g) → 5/4 C(s) + 1/2 N2(g) + 11/4 CH4(g)", "electronic energy, and free energy at 200, 300 and 400 °C with each gas at 1 bar, in eV": {"rev-vdW-DF2": [-0.53, -2.19, -2.48, -2.77], "r²SCAN+rVV10": [-0.49, -2.15, -2.44, -2.73], "optB88-vdW": [-0.62, -2.29, -2.58, -2.87], "RPBE": [-0.92, -2.58, -2.88, -3.17]}, "agreement": "The functionals agree on the sign at 300 °C, where they differ by up to 0.44 eV, or 17% of its mean size."}}, "decomposition_in_the_gas": {"method": "Single points in Gaussian bases in our DFT code, on PBE0-D3(BJ) structures, for the single steps that a search with the learned potential OrbMol-v2 found likeliest. Saddles have transition-state theory's rates, and bonds that break without one a ceiling, from rejoining at every collision. The rates are for 10 Pa of the vapour in 100 Pa of N2, and are forward ones alone, so less is lost where the products rejoin. Surfaces, chains and routes of several steps aren't counted, and can be far faster. Against 5 measured rates of silanes' and aluminium alkyls' eliminations at high pressure, the rates were off by a mean factor of 18.1 in ωB97M-V, 19.8 in PBE0-D3(BJ) and 86.0 in r²SCAN-D4. As free-energy barriers, in ωB97M-V, 8 differences between them of over 0.2 eV (0.68 on average) were 29% off, and 100% had the right sign. So ωB97M-V missed our pass mark (tenfold, with differences under 50% off and 85% right in sign). No transition metal's rate was checked, nor the slowing at low pressure. These rates aren't in the simulation.", "Ru(chd)(CO)3": {"fastest_at_400_°C": "Ru(chd)(CO)3 → Ru(chd)(CO)2 + CO", "doubts": ["A cyclic diene can pass its hydrogens to the metal and on to another ligand, or lose them as H2, in several steps, which the total lacks."], "log10 of a ceiling on the calculated channels' forward rate per second at 200, 300 and 400 °C": {"ωB97M-V": [0.9, 4.0, 5.7], "PBE0-D3(BJ)": [-1.1, 2.3, 4.6], "r²SCAN-D4": [-1.6, 1.9, 4.3], "ωB97M(2)": [-0.6, 2.7, 4.9], "CCSD(T)": [0.6, 3.7, 5.6]}}, "(CH3)3CNH2": {"fastest_at_400_°C": "(CH3)3CNH2 → CH3C(CH3)NH2 + CH3", "log10 of a ceiling on the calculated channels' forward rate per second at 200, 300 and 400 °C": {"ωB97M-V": [-17.9, -11.6, -7.0], "PBE0-D3(BJ)": [-16.1, -9.9, -5.6], "r²SCAN-D4": [-13.8, -7.9, -3.9], "ωB97M(2)": [-18.6, -12.3, -7.6], "CCSD(T)": [-18.3, -11.8, -7.1]}}}}, "simulated_growth": {"about": "Simulated every 25 °C. Growth is the metal's atoms a nm² in the last cycle, and counts from 0.15. It's unlimited, as in chemical vapour deposition, if it's over 30 or if a dose of the precursor by itself still deposits over a quarter as much after 200 to 1,900 s of it, on the shared steps, which lack any traps or routes that this cycle's add. That deposit may then still be changing, by tenfold or more. What one reactant deposits otherwise is named at about that share, and etching is a net loss of the metal. Such rates assume an endless supply of gas. Self-limited growth needn't be saturated, since the cycle may clear the residues that stop a reactant by itself. A window is where growth is self-limited, the metal's share of the deposit is within 9 at.% of the film's, the precursor doesn't go on depositing with its residues, and no foreign solid is named. One is named only if it's favoured at the end of every dose (in unlimited growth, of the precursor's), among the elements and the incomplete set of compounds, nearly all binary, that were calculated. The face also has to hold over one atom a nm² of each of its foreign elements, even if only in whole ligands, so a solid may be favoured within a window too. Of several, the one that gains most for each of its atoms is named, though another may be more stable. Where the cycles swing, and no solid passes that test in all of them, one that passes it in over half of them is named. All four functionals put every checked deposition from a halide, a carbonyl or RuO4 too far uphill, by about half of its enthalpy's mean size, so a lack of growth, or etching, may be false even where they agree.", "doubt": "The precursor's carbon has no sink in the model's main runs, so any that stays shuts the face, and limits the growth by assumption. A lack of deposition by the precursor alone, or a window's upper end, is therefore no sign that it's stable. In the other limit, if its carbon can also become graphite with no barrier, which may be too easy, the precursor alone first goes on depositing at 100 °C in rev-vdW-DF2. Only bare C atoms and chains become graphite, so any other fragments can jam the face, and delay that by over 100 K. ", "rev-vdW-DF2": {"outcomes": {"50 to 75 °C": "no growth of Ru, with solid C favoured", "100 to 300 °C": "unlimited growth, with solid C favoured", "325 to 350 °C": "no growth of Ru, with solid C favoured", "375 °C": "unlimited growth, with solid C favoured", "400 to 500 °C": "no growth of Ru, with solid C favoured", "525 °C": "no growth of Ru, with solid C favoured; the precursor by itself deposits more if its residues can form RuC (which is unstable to its elements at 300 °C, and so stands for an impure film)", "550 to 650 °C": "unlimited growth, with solid C favoured; the precursor by itself deposits more if its residues can form RuC (which is unstable to its elements at 300 °C, and so stands for an impure film)"}, "°C": [100, 200, 250, 300, 350, 400], "Ru in a cycle": [0.66, 0.26, 7.8, 47, 0, 0], "Ru from the precursor alone, with no sink for its carbon": [0.81, 42, 960, 100000], "Ru from the precursor alone, if its residues can form solids, and its carbon graphite, with no barrier": [0.81, 42, 960, 11000, 76000, 130000, 120000], "still_changing_in_the_last_cycle": "100 to 125, 200 to 300, 525 and 650 °C", "earlier_cycles_that_did_grow_where_the_last_doesn't,_if_ten_or_more": {"325 °C": 25, "350 °C": 41}, "where_the_layer_swings_from_cycle_to_cycle_so_that_the_last_ones'_mean_is_given": "550 to 625 °C", "C left in broken ligands by its first dose": [0, 0, 0, 0.075, 0.91, 4.7, 11], "at_75_°C_where_the_cycles_give_no_growth": {"left_on_each_nm2": {"CO*": 9.6, "H*": 3.9, "CH3C(C)C*": 0.63}, "most_limiting_step": "CO* → CO(g), in the dose and purge of Ru(chd)(CO)3. Its barrier on the bare face is 2.03 eV. Made ten times faster both ways, it raises the growth a few cycles later from 0.064 to 0.38, the most of 14 tried that pile up no residue. Over the last 20 of 200 more cycles the mean growth is 0.26 with that haste, and 0.062 without."}}, "r²SCAN+rVV10": {"outcomes": {"50 to 100 °C": "no growth of Ru, with solid C favoured", "125 to 350 °C": "unlimited growth, with solid C favoured", "375 to 400 °C": "no growth of Ru, with solid C favoured", "425 °C": "unlimited growth, with solid C favoured", "450 to 525 °C": "no growth of Ru, with solid C favoured", "550 °C": "unlimited growth, with solid C favoured", "575 to 650 °C": "unlimited growth, with solid C favoured; the precursor by itself deposits more if its residues can form RuC (which is unstable to its elements at 300 °C, and so stands for an impure film)"}, "°C": [100, 200, 250, 300, 350, 400], "Ru in a cycle": [0.069, 0.15, 0.84, 7.2, 2.0, 14, 0], "Ru from the precursor alone, with no sink for its carbon": [0.19, 6.9, 190, 2700, 5500, 12000, 57000], "Ru from the precursor alone, if its residues can form solids, and its carbon graphite, with no barrier": [0.19, 6.9, 190, 2800, 25000, 120000, 120000], "still_changing_in_the_last_cycle": "100 to 350 °C", "earlier_cycles_that_did_grow_where_the_last_doesn't,_if_ten_or_more": {"375 °C": 30, "400 °C": 65}, "where_the_layer_swings_from_cycle_to_cycle_so_that_the_last_ones'_mean_is_given": "550 to 650 °C", "C left in broken ligands by its first dose": [0, 0, 0, 0.014, 0.17, 1.1, 3.9], "at_100_°C_where_the_cycles_give_no_growth": {"left_on_each_nm2": {"H*": 5.1, "CO*": 3.7, "N*": 2.9, "CH3C(C)C*": 1.2}, "most_limiting_step": "None was confirmed. Making CO* → CO(g) ten times faster both ways raises the growth a few cycles later from 0.067 to 0.21, the most of 14 tried that pile up no residue, but that gain fades. Over the last 20 of 200 more cycles the mean growth is 0.08 with that haste, and 0.058 without. No other step was followed so long."}}, "optB88-vdW": {"outcomes": {"50 °C": "no growth of Ru, with solid C favoured", "75 to 100 °C": "unlimited growth, with solid C favoured", "125 °C": "no growth of Ru, with solid C favoured", "150 to 275 °C": "unlimited growth, with solid C favoured", "300 to 350 °C": "no growth of Ru, with solid C favoured", "375 °C": "unlimited growth, with solid C favoured", "400 to 450 °C": "no growth of Ru, with solid C favoured", "475 to 525 °C": "unlimited growth, with solid C favoured", "550 to 600 °C": "unlimited growth, with solid C favoured; the precursor by itself deposits more if its residues can form RuC (which is unstable to its elements at 300 °C, and so stands for an impure film)", "625 to 650 °C": "unlimited growth, with solid C favoured"}, "°C": [100, 200, 250, 300, 350, 400], "Ru in a cycle": [1.3, 0.36, 2.1, 8.7, 0.047, 0, 0], "Ru from the precursor alone, with no sink for its carbon": [2.4, 100, 1900, 18000], "Ru from the precursor alone, if its residues can form solids, and its carbon graphite, with no barrier": [2.4, 100, 1900, 19000, 89000, 130000, 120000], "still_changing_in_the_last_cycle": "100 to 125 and 200 to 300 °C", "earlier_cycles_that_did_grow_where_the_last_doesn't,_if_ten_or_more": {"125 °C": 73, "300 °C": 56, "325 °C": 31, "350 °C": 65}, "where_the_layer_swings_from_cycle_to_cycle_so_that_the_last_ones'_mean_is_given": "475 to 550 °C", "C left in broken ligands by its first dose": [0, 0, 0, 6.3, 15], "at_50_°C_where_the_cycles_give_no_growth": {"left_on_each_nm2": {"CO*": 11, "H*": 1.3, "N*": 0.18, "CH3C(C)C*": 0.12}, "most_limiting_step": "CO* → CO(g), in the dose and purge of Ru(chd)(CO)3. Its barrier on the bare face is 1.99 eV. Made ten times faster both ways, it raises the growth a few cycles later from 0.019 to 0.098, the most of 8 tried that pile up no residue. Over the last 20 of 200 more cycles the mean growth is 0.071 with that haste, and 0.018 without."}}, "RPBE": {"°C": [100, 200, 250, 300, 350, 400], "Ru in a cycle": [1700, 1600, 270], "Ru from the precursor alone, with no sink for its carbon": [900, 2700, 450, 110], "Ru from the precursor alone, if its residues can form solids, and its carbon graphite, with no barrier": [900, 2900, 7600, 12000], "still_changing_in_the_last_cycle": "300 to 625 °C", "C left in broken ligands by its first dose": [0, 0, 0, 0, 0.017, 0.49], "at_75_°C_where_the_cycles_give_no_growth": {"most_limiting_step": "CO* → CO(g), in the dose and purge of Ru(chd)(CO)3. Its barrier on the bare face is 1.65 eV. Made ten times faster both ways, it raises the growth a few cycles later from 0.11 to 0.47, the most of 8 tried that pile up no residue. Over the last 20 of 200 more cycles the mean growth is 0.49 with that haste, and 0.11 without."}}, "rev-vdW-DF2, if every adsorbate crowds every other": {"50 to 75 °C": "no growth of Ru, with solid C favoured", "100 to 450 °C": "unlimited growth, with solid C favoured", "475 °C": "no growth of Ru, with solid C favoured", "500 to 575 °C": "unlimited growth, with solid C favoured", "600 °C": "unlimited growth, with solid C favoured; the precursor by itself deposits more if its residues can form RuC (which is unstable to its elements at 300 °C, and so stands for an impure film)", "625 to 650 °C": "unlimited growth, with solid C favoured"}}, "one_simulated_cycle": {"about": "Cycle 100 of rev-vdW-DF2's simulation at 100 °C, on each nm². Only the largest amounts are given.", "doses": [{"dose": "Ru(chd)(CO)3", "gases_given_off_less_taken_up": {"CO(g)": 2.0, "Ru(chd)(CO)3(g)": -0.66, "C6H6(g)": 0.66, "H2(g)": 0.31}, "left_after_its_purge": {"CO*": 8.2, "H*": 3.6, "N*": 1.3, "CH3C(C)C*": 0.69, "CH*": 0.51, "CH3CC*": 0.51}}, {"dose": "(CH3)3CNH2", "gases_given_off_less_taken_up": {"H2(g)": 0.39, "CO(g)": 0.029, "(CH3)3CNH2(g)": -0.0096}, "left_after_its_purge": {"CO*": 8.1, "H*": 3.0, "N*": 1.3, "CH3C(C)C*": 0.71, "CH*": 0.51, "CH3CC*": 0.51}}], "atoms_still_piling_up_in_each_cycle": {"H": 0.033, "C": 0.011, "N": 0.0096}}, "simulated_window_up_to_400_°C": {"rev-vdW-DF2": "none", "r²SCAN+rVV10": "none", "optB88-vdW": "none", "RPBE": "none", "agreement": "No functional has one.", "rev-vdW-DF2, if every adsorbate crowds every other": "none"}}